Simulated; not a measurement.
{"formula": "TlCuZrTe2Se", "space_group": "Cmcm", "property": "relaxed structure and formation energy", "method": {"name": "r²SCAN+rVV10", "program": "our DFT code"}, "notes": ["A learned potential took the relaxation's first steps, and DFT finished it. No distortion of lower symmetry was looked for, except any that an order of spins or orbitals brings, so the crystal may be unstable against one.", "The hull is built from a list of measured and predicted phases of these elements, in the same method. Most of those were relaxed by a learned potential and then loosely by DFT, which in a few left the potential's cell as it was.", "In our tests the cohesive energies of 22 transition metals missed by 0.4 eV per atom on average, and a compound carries its elements' errors in proportion.", "Without spin–orbit coupling, which lowers free atoms of Tl, Pb, Bi and Po, the cohesive energy is too high.", "Our list of phases has no other structure of this formula, so none was compared.", "r²SCAN+rVV10 puts Cu's and Ag's filled d levels too high, so such a compound's gap is typically 0.6 to 1.1 eV too narrow, and can close."], "caution": "Some of these results are doubtful; see the notes after them.", "values": {"formation_energy_eV_per_atom": -0.795, "energy_above_hull_meV_per_atom": 0, "cohesive_energy_eV_per_atom": 4.16, "band_gap_eV": 0.07, "gap_is_direct": true, "least_direct_gap_eV": 0.07, "density_g_per_cm3": 7.36, "volume_Å3_per_atom": 26.06, "magnetic_order": "none", "formation_energy_with_spin_orbit_eV_per_atom": -0.768, "band_gap_with_spin_orbit_eV": 0.0, "states_at_fermi_level_with_spin_orbit_per_eV_per_atom": 0.012, "dimensions_of_bonding": 3, "is_polar": false, "nearest_neighbours_Å": {"Cu–Se": 2.44, "Cu–Te": 2.58, "Zr–Se": 2.74, "Tl–Se": 3.31}, "neighbours": {"Tl": "2 Se at 3.31 Å and 6 Te (2 at 3.46 and 4 at 3.47 Å)", "Cu": "2 Se at 2.44 Å, 2 Te at 2.58 Å and 4 Zr at 3.31 Å [CuSe₂Te₂ tetrahedron]", "Zr": "2 Se at 2.74 Å, 4 Te at 2.91 Å and 4 Cu at 3.31 Å [ZrSe₂Te₄ octahedron, angles 87 to 93°]", "Te": "1 Cu at 2.58 Å, 2 Zr at 2.91 Å and 3 Tl (1 at 3.46 and 2 at 3.47 Å)", "Se": "2 Cu at 2.44 Å (110° apart), 2 Zr at 2.74 Å and 2 Tl at 3.31 Å"}, "lowest_mixture_of_other_formulas": [{"formula": "TlCuZrTe3", "space_group": "Cmcm", "share_of_atoms": 0.667, "formation_energy_eV_per_atom": -0.678, "structure_is_from": "our own calculations"}, {"formula": "TlCuZrSe3", "space_group": "Cmcm", "share_of_atoms": 0.333, "formation_energy_eV_per_atom": -1.026, "structure_is_from": "the Materials Project"}], "energy_above_that_mixture_meV_per_atom": -2}, "structure": {"cell": {"a": 4.006, "b": 15.09, "c": 10.346}, "sites": [["Tl", "4c", 0, 0.2652, 0.25], ["Cu", "4c", 0, 0.532, 0.25], ["Zr", "4a", 0, 0, 0], ["Te", "8f", 0, 0.3643, 0.552], ["Se", "4c", 0, 0.9397, 0.25]], "relaxed_in": "r²SCAN+rVV10", "before_relaxation": {"source": "a calculated one from the Open Quantum Materials Database", "space_group": "Cmcm", "cell": {"a": 4.002, "b": 15.407, "c": 10.396}, "sites": [["Tl", "4c", 0, 0.2621, 0.25], ["Cu", "4c", 0, 0.5316, 0.25], ["Zr", "4a", 0, 0, 0], ["Te", "8f", 0, 0.365, 0.5509], ["Se", "4c", 0, 0.9392, 0.25]]}}, "notes_on_the_results": {"notes": ["The values with spin–orbit coupling rest on a further run, with no atom moved. All the others leave it out. In our tests on six compounds, our DFT code and VASP differed by 0.01 eV per atom on average in the coupling's effect on the formation energy. The states at the Fermi level that it has with the coupling are averaged over about 0.1 eV, and the mesh of k-points doesn't resolve so few.", "With a gap as narrow as this crystal's, r²SCAN+rVV10 can put the wrong valley lowest, as it does in Ge.", "Through its 6 Te and 2 Se, Tl shares faces with 2 Tl, edges with 4 Tl, 3 Cu and 6 Zr, and corners with 4 Cu and 4 Zr. Through its 2 Te and 2 Se, Cu shares edges with 3 Tl and 4 Zr, and corners with 4 Tl and 2 Cu (Cu–Se–Cu 110°). Through its 4 Te and 2 Se, Zr shares edges with 6 Tl, 4 Cu and 2 Zr, and corners with 4 Tl and 2 Zr (Zr–Se–Zr 141°).", "The formation energy is relative to hcp Tl, fcc Cu, ω-Zr (lower in r²SCAN+rVV10 than its usual form), trigonal Te and trigonal Se.", "No lower state came from starting with parallel spins.", "The band gap is direct, at Γ.", "With spin–orbit coupling any gap is at most 0.02 eV."], "on_the_method": {"known_error": "On compounds with a large volume per atom in our tests, it missed measured formation enthalpies by 0.06 eV per atom and volumes by 1.7% on average. Its competing phases and elements may have used any of our builds. Put on one zero, their energies agreed within 0.13 meV per atom in nine of ten, but about one magnetic run in fifty ended in another state."}}, "run_times": {"relaxation_and_ground_state": ["The learned potential PET-MAD, first guess at the structure, which DFT may not use (12 atoms): 14 s on 4 vCPUs (AMD EPYC).", "Our DFT code, r²SCAN+rVV10 single point, 3 runs (12 atoms): from 11 s (120 k-points, light settings) to 14 s (48 k-points, spin-polarised) on 4 vCPUs (AMD EPYC), summing to 36 s.", "Our DFT code, r²SCAN+rVV10 single point, 2 runs (12 atoms, 120 k-points, spin-polarised, light settings): 9 s each on 16 vCPUs (Intel Xeon).", "Our DFT code, r²SCAN+rVV10 relaxation, 2 runs (12 atoms): 20 s (120 k-points, 8 steps) and 34 s (288 k-points, 3 steps) on 16 vCPUs (Intel Xeon).", "Our DFT code, r²SCAN+rVV10 single point with band energies (12 atoms, 144 k-points, bands at 160 k-points): 23 s on 16 vCPUs (Intel Xeon).", "Our DFT code, r²SCAN+rVV10 single point with band energies, 3 runs (12 atoms, 144 k-points): from 18 s (bands at 5 k-points) to 21 s (bands at 4 k-points) on 4 vCPUs, summing to 59 s.", "Our DFT code, r²SCAN+rVV10+SOC single point with band energies (12 atoms, 120 k-points, bands at 10 k-points): 31 s on 16 vCPUs (Intel Xeon).", "Our DFT code, r²SCAN+rVV10+SOC single point with density of states (12 atoms, 81 k-points, 648-point k-mesh for the density of states): 4.0 min on 16 vCPUs (AMD EPYC).", "Together these used 1.7 vCPU-hours."]}}